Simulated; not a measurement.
{"formula": "Sr8Mg2Zn", "space_group": "C2/m", "property": "orbital make-up of the electronic states", "method": {"name": "r²SCAN, with Löwdin's projections of the states", "program": "our DFT code", "known_error": "In our tests on 61 crystals, our DFT code and VASP agreed within 0.05 eV on a centre and 1 point on a share nine times in ten, but another choice of orbitals often changes a share by 10 to 60% of itself, and typically moves a centre by 0.1 eV, or by 0.3 for an early metal's d and 0.7 for a metal's p."}, "notes": ["Our DFT code projects the states on free atoms' orbitals, made orthogonal by Löwdin's method, and our own script averages over energy, so counts and shares are approximate.", "The remaining notes are on the crystal's structure and ground state.", "r²SCAN can give a metal moments that are too large, or that the real one lacks, and can choose the wrong order."], "caution": "Some of these results are doubtful; see the notes after them.", "structure": {"cell": {"a": 21.169, "b": 6.028, "c": 7.949, "beta": 107.52}, "sites": [["Sr", "4i", 0.0928, 0, 0.4294], ["Sr", "4i", 0.1513, 0, 0.9628], ["Sr", "4i", 0.2921, 0, 0.7012], ["Sr", "4i", 0.4769, 0, 0.2109], ["Mg", "4i", 0.3162, 0, 0.275], ["Zn", "2a", 0, 0, 0]], "relaxed_in": "r²SCAN", "starting_structure": "a calculated one from the Alexandria database"}, "values": {"filled_shells": null, "shares_at_the_fermi_level_percent": null}, "ground_state": {"method": "r²SCAN", "program": "our DFT code", "energy_above_hull_meV_per_atom": 54, "magnetic_order": "ferromagnetic", "kind_of_order_is_decided_in_this_method": false}, "notes_on_the_results": {"notes": ["A run for this analysis departs from the ground state's: a moment differs by 0.37 μB. So one of the two isn't converged, or they are in different states. For that reason its figures, which follow, don't count as the crystal's values. Filled states per atom, of the shells that this analysis covers, with their centre, and in brackets their mean energies around the 10% and the 90% mark: Zn 3d, 10.0 electrons at −7.07 eV (−7.11 to −7.04). Energies are from the Fermi level, and states are counted down to −17 eV. A shell may have gaps between its marks, and a little weight in a distant band can pull either one far out.", "A run for this analysis departs from the ground state's: a moment differs by 0.37 μB. So one of the two isn't converged, or they are in different states. For that reason its figures, which follow, don't count as the crystal's values. States at the Fermi level, per eV and per atom of each element: Sr 4d 0.974 and Zn 3d 0.005. So the states there are 72% Sr 4d and 27% in other orbitals. The d shell of Sr is wide enough to take in part of its neighbours' states, so its share can be too high. All the states, of both spins, per eV and atom: 0.978 at the Fermi level. Below it they average 1.171 over 0.3 eV and 0.706 over 1.5 eV, and above it 1.177 and 1.057. Within 1.5 eV of the Fermi level, and averaged over about 0.1 eV, that density is highest (1.31) at +1.15 eV. It is lowest (0.37) at −1.40 eV.", "The remaining notes are on the crystal's structure and ground state.", "The magnetic order is undecided, since the lowest states are too close to rank with confidence."]}, "run_times": {"this_property": ["Our DFT code, r²SCAN single point with density of states, 8 runs (11 atoms, 1,296-point k-mesh for the density of states, spin-polarised): from 3.1 min (180 k-points) to 9.7 min (700 k-points) on 16 vCPUs (AMD EPYC), summing to 54 min.", "Of these, the runs added for the analysis of the shells (methods run: r²SCAN) used 6.8 vCPU-hours.", "Of these, the runs added for the analysis of the Fermi level (methods run: r²SCAN) used 7.7 vCPU-hours.", "A calculation may also rest on runs that weren't added for it."]}}